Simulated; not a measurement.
{"formula": "BaMnBiF", "space_group": "P4/nmm", "property": "magnetic ground state among collinear orders", "method": {"name": "r²SCAN+rVV10", "program": "dft", "known_error": "On insulators without a U in our tests, it told rightly whether a magnet has a net moment or is an antiferromagnet in 124 of 135, missed measured ordered moments by 0.4 μB on average, and gave an order to 9 of 22 that really have none."}, "notes": ["The moments are spins alone, and a site's is that within a sphere whose radius is about 0.4 of its atom's shortest bond.", "The values with spin–orbit coupling rest on a further run, with no atom moved and the spins started along c. All the others leave it out.", "Without spin–orbit coupling, the gap in r²SCAN+rVV10 of a compound of Pb, Bi or Po can be far wider than the real one, as it is in PbTe and Bi₂Te₃.", "With spin–orbit coupling a gap in r²SCAN+rVV10 is usually too narrow, so it needn't be nearer the real one than the gap without."], "caution": "Some of these results are doubtful; see the notes after them.", "structure": {"origin_choice": 2, "cell": {"a": 4.528, "c": 9.777}, "sites": [["Ba", "2c", 0.25, 0.25, 0.358], ["Mn", "2a", 0.75, 0.25, 0], ["Bi", "2c", 0.25, 0.25, 0.8259], ["F", "2b", 0.75, 0.25, 0.5]], "relaxed_in": "r²SCAN+rVV10", "starting_structure": "a calculated one from the Open Quantum Materials Database"}, "values": {"magnetic_order": "antiferromagnetic", "kind_of_order_is_decided_in_this_method": true, "net_moment_μB_per_formula_unit": 0.0, "site_moments_μB": {"Mn": [4.27, -4.27]}, "with_spin_orbit": {"sizes_of_spin_moments_μB": {"Mn": 4.26}}, "without_it_on_the_same_k_points": {"sizes_of_spin_moments_μB": {"Mn": 4.27}}, "list_of_orders": [{"order": "spins opposed in all of the Mn–Mn pairs at 3.24 Å, none at 4.58 Å and all at 9.75 Å", "energy_meV_per_magnetic_atom": -278}, {"order": "the ground state's order (spins opposed in all of the Mn–Mn pairs at 3.24 Å, none at 4.58 Å and none at 9.75 Å)", "energy_meV_per_magnetic_atom": -278}, {"order": "spins opposed in half of the Mn–Mn pairs at 3.24 Å, all at 4.58 Å and all at 9.75 Å", "energy_meV_per_magnetic_atom": -213}, {"order": "spins opposed in half of the Mn–Mn pairs at 3.24 Å, all at 4.58 Å and none at 9.75 Å", "energy_meV_per_magnetic_atom": -213}, {"order": "parallel spins", "energy_meV_per_magnetic_atom": 0}]}, "ground_state": {"method": "r²SCAN+rVV10", "program": "dft", "energy_above_hull_meV_per_atom": 0}, "notes_on_the_results": {"notes": ["By their coarse meshes of k-points, the list's energies can be several meV off.", "Spins are opposed in all of the Mn–Mn pairs at 3.20 Å and in none at 4.53 Å. The spins form alternating (100) layers, 2.3 Å apart.", "This is the lowest state found from eight collinear starts. The list's distances and energies, per Mn, are from rougher runs with fewer k-points, on the structure relaxed from parallel spins. With the two compared states relaxed and with the full k-points, this state lies 293 meV per Mn below parallel spins. The order that is lowest in the list has no final run to set against this one, so the pattern of the opposed spins is in doubt. The list leaves out further states, from −179 up. In the list, the state at 0 is a metal."]}}